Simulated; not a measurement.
{"reaction": "Pd(PMe3)3 → Pd(PMe3)2 + PMe3", "what": "Loss of PMe3 from tris(trimethylphosphine)palladium as a neutral molecule, in the gas", "ligands": {"PMe3": "trimethylphosphine"}, "about": "Each species is calculated as one uncharged molecule in vacuum, in its lowest form found, whatever its form in a real solid, liquid or vapour. Molecules are chosen to fill series, and some have never been made.", "series": ["Loss of PMe3 from M(PMe3)3 as a neutral molecule, in the gas", "Loss of L from PdL3 as a neutral molecule, in the gas", "Loss of PMe3 from Pd(PMe3)ₙ as a neutral molecule, in the gas"], "method": {"program": "The DFT code, in Gaussian basis sets, with all electrons and scalar relativity (X2C).", "structures": "Shapes, conformers and spins were searched with the learned potential OrbMol-v2. The lowest few of each spin were then relaxed in PBE0-D3(BJ), which also gave the harmonic vibrations. That used x2c-TZVPPall on C and H, and the energies' basis on other atoms.", "energies": "Single points on those structures, each with a search for lower electronic states, in x2c-TZVPPall (quadruple zeta from K on) with added diffuse functions, and with no counterpoise correction. Open shells are unrestricted, and so is a singlet where that lowers it. Each species has the spin that is lowest in ωB97M-V, which is the main method. ωB97M(2) is a double hybrid.", "CCSD(T)": "On restricted Hartree–Fock orbitals, in x2c-TZVPPall, plus MP2's change on going to x2c-QZVPPall with added diffuse functions. Hf to Hg instead have cc-pwCVTZ-PP and cc-pwCVQZ-PP, with core potentials. The valence is correlated, with any shells just under it, and the rest is frozen. It isn't extrapolated to a complete basis.", "thermal_terms": "An ideal gas at 1 bar, of rigid rotors with PBE0-D3(BJ)'s unscaled harmonic vibrations. The entropy of modes under about 100 cm⁻¹ is damped by Grimme's formula. Only one conformer counts, so entropies and free energies of floppy molecules are rough. All the methods share these terms, and the spin–orbit shift.", "charges_and_bond_orders": "Intrinsic charges and spin populations come from the DFT code's own form of intrinsic atomic orbitals, and bond orders are Wiberg–Mayer indices in similar orbitals.", "spin_orbit_coupling": "Its shift is that of self-consistent two-component PBE0, in a triple-zeta basis with spin–orbit core potentials on heavy atoms. A light degenerate radical has its first-order lowering instead, and a free F, Cl or Br atom has its hydride's shift plus that lowering (an atom's from the DFT code's built-in PBE atom)."}, "check_against_measurements": "This reaction counts as unchecked, as the check had too few cases like it. On 25 measured binding enthalpies of neutral ligands (mostly CO on transition metals, and amines and ethers on group 13), ωB97M-V is off by a mean of 13 kJ/mol (12%), and misses the marks that were set beforehand.", "check_of_the_search": "Of 139 random reactions that were searched again, with 2.5 times the effort and other random starts, 0 of 263 species and 2 of 32 saddles came out over 4 kJ/mol lower. The largest fall in a barrier was 41 kJ/mol (13%). The reaction enthalpies moved by a mean of 0.1 kJ/mol (0.04%). That leaves out 1 whose repeat hadn't ended.", "products_less_reactants": {"enthalpy_at_298_K_kJ_per_mol": {"ωB97M-V": 79.2, "PBE0-D3(BJ)": 87.7, "r²SCAN-D4": 89.5, "ωB97M(2)": 87.9, "CCSD(T)": 79.7}, "agreement": "The 5 values agree on its sign. They span 10 kJ/mol, or 13% of ωB97M-V's.", "its_parts_kJ_per_mol": {"ωB97M-V electronic energy": 82.8, "spin–orbit shift": 0.3, "PBE0-D3(BJ) zero-point energy": -1.8, "heating to 298 K": -2.0}, "PBE0-D3(BJ)_entropy_at_298_K_J_per_mol_K": 148, "ωB97M-V_Gibbs_energy_at_1_bar_kJ_per_mol": {"298 K": 35, "500 K": 2, "700 K": -30}, "D3(BJ)_dispersion's_part_of_PBE0's_value_kJ_per_mol": 30.5}, "the_broken_bond_in_PBE0-D3(BJ)": {"ligand": "PMe3", "distances_Å": {"Pd–P": 2.289}, "bond_order": 0.47, "relaxed_force_constant_N_per_m": 131, "ligand's_intrinsic_charge_e": 0.04, "ligand's_Bader_charge_e": 0.1, "electronic_energy_to_part_the_unrelaxed_fragments_kJ_per_mol": 142, "their_relaxation_afterwards_kJ_per_mol": {"the rest": -51, "the ligand": 0}}, "ceilings_on_the_rate": {"method": "A rough ceiling, as no path was searched: the equilibrium constant, times the rate at which the two products would rejoin if every collision of hard spheres 5 Å across did so, and at most kT/h. A barrier to rejoining, a change of spin or the need to line up makes the real rate lower, perhaps by powers of ten. It's the forward rate alone, in the high-pressure limit, so a small molecule at a reactor's pressure can be far slower, and a surface far faster. The rates aren't checked against measurements, and an error of 10 kJ/mol changes one 8-fold at 300 °C. The methods share their entropies, whose error can be tenfold too, and isn't in the spread.", "200 °C": {"log10_of_the_rate_per_s": {"ωB97M-V": 9.0, "PBE0-D3(BJ)": 8.0, "r²SCAN-D4": 7.8, "ωB97M(2)": 8.0, "CCSD(T)": 8.9}, "spread_across_methods_in_powers_of_ten": 1.1, "in_ωB97M-V": {"set_by": "the products' parting", "ΔH_kJ_per_mol": 76, "log10_of_the_prefactor_of_exp(−ΔH/RT)_per_s": 17.4}}, "300 °C": {"log10_of_the_rate_per_s": {"ωB97M-V": 10.5, "PBE0-D3(BJ)": 9.8, "r²SCAN-D4": 9.6, "ωB97M(2)": 9.7, "CCSD(T)": 10.5}, "spread_across_methods_in_powers_of_ten": 0.9, "in_ωB97M-V": {"set_by": "the products' parting", "ΔH_kJ_per_mol": 75, "log10_of_the_prefactor_of_exp(−ΔH/RT)_per_s": 17.3}}, "400 °C": {"log10_of_the_rate_per_s": {"ωB97M-V": 11.6, "PBE0-D3(BJ)": 11.0, "r²SCAN-D4": 10.8, "ωB97M(2)": 11.0, "CCSD(T)": 11.6}, "spread_across_methods_in_powers_of_ten": 0.8, "in_ωB97M-V": {"set_by": "the products' parting", "ΔH_kJ_per_mol": 73, "log10_of_the_prefactor_of_exp(−ΔH/RT)_per_s": 17.3}}}, "species": [{"species": "Pd(PMe3)3", "name": "tris(trimethylphosphine)palladium", "formula": "C9H27P3Pd", "spin": "singlet", "starts_relaxed": {"by the learned potential": 32, "by DFT, until clearly higher": 2}, "in_PBE0-D3(BJ)": {"bonds_to_the_centre": [{"ligand": "PMe3", "count": 3, "distances_Å": {"Pd–P": 2.288}, "bond_order": 0.46, "relaxed_force_constant_N_per_m": 131, "ligand's_intrinsic_charge_e": 0.04}], "angles_degrees": {"P–Pd–P": [117, 121, 123]}, "centre's_charge_e": {"intrinsic": -0.12, "Bader": -0.32}, "dipole_moment_D": 0.21, "highest_filled_level_eV": -4.63, "orbital_gap_eV": 4.27, "zero_point_energy_kJ_per_mol": 896.4, "entropy_at_298_K_J_per_mol_K": 698, "strongest_harmonic_infrared_bands_[cm⁻¹,km/mol]": [[327, 116], [670, 100], [949, 597], [3032, 348], [3124, 213]], "atoms_Å": "Pd 0.000 0.000 0.000; C -1.913 2.596 1.484; P -0.262 1.799 1.388; C 0.111 1.673 3.183; C 0.771 3.252 0.959; H -2.212 2.914 0.484; H -1.917 3.460 2.154; H -2.645 1.868 1.836; H 1.145 1.348 3.306; H -0.036 2.621 3.709; H -0.533 0.913 3.628; H 0.600 4.088 1.643; H 0.542 3.566 -0.060; H 1.823 2.969 0.994; C -0.541 -1.043 -3.404; P -0.954 0.154 -2.073; C -2.783 0.030 -2.104; C -0.723 1.720 -3.002; H -1.084 -0.842 -4.332; H -0.780 -2.051 -3.059; H 0.531 -1.004 -3.599; H -3.181 0.130 -3.118; H -3.206 0.811 -1.472; H -3.087 -0.934 -1.694; H -1.107 2.547 -2.404; H 0.342 1.890 -3.164; H -1.233 1.705 -3.969; C 2.275 -1.849 2.076; P 1.149 -1.878 0.624; C 2.262 -2.676 -0.598; C 0.095 -3.307 1.079; H 2.736 -2.823 2.268; H 3.059 -1.110 1.904; H 1.710 -1.537 2.955; H 3.040 -1.969 -0.892; H 2.732 -3.580 -0.201; H 1.686 -2.928 -1.489; H -0.552 -3.028 1.912; H -0.541 -3.568 0.232; H 0.692 -4.178 1.364"}}, {"species": "Pd(PMe3)2", "name": "bis(trimethylphosphine)palladium", "formula": "C6H18P2Pd", "spin": "singlet", "starts_relaxed": {"by the learned potential": 32, "by DFT, until clearly higher": 1}, "in_PBE0-D3(BJ)": {"bonds_to_the_centre": [{"ligand": "PMe3", "count": 2, "distances_Å": {"Pd–P": 2.26}, "bond_order": 0.55, "relaxed_force_constant_N_per_m": 147, "ligand's_intrinsic_charge_e": 0.2}], "angles_degrees": {"P–Pd–P": [180]}, "centre's_charge_e": {"intrinsic": -0.39, "Bader": -0.37}, "dipole_moment_D": 0.01, "highest_filled_level_eV": -4.62, "orbital_gap_eV": 4.43, "zero_point_energy_kJ_per_mol": 599.2, "entropy_at_298_K_J_per_mol_K": 531, "strongest_harmonic_infrared_bands_[cm⁻¹,km/mol]": [[326, 120], [676, 65], [955, 411], [3039, 165], [3132, 93]], "atoms_Å": "Pd 0.000 0.000 0.000; C -1.915 0.983 2.756; P -0.244 0.497 2.191; C 0.756 1.880 2.848; C 0.156 -0.818 3.399; H -2.615 0.173 2.547; H -2.241 1.862 2.200; H -1.928 1.205 3.826; H 0.518 2.790 2.297; H 1.814 1.663 2.698; H 0.567 2.042 3.913; H 0.005 -0.479 4.427; H -0.476 -1.686 3.209; H 1.194 -1.124 3.268; C -0.320 -2.135 -2.754; P 0.244 -0.487 -2.193; C -0.621 0.595 -3.389; C 1.943 -0.458 -2.872; H -0.159 -2.271 -3.826; H 0.222 -2.906 -2.206; H -1.381 -2.247 -2.530; H -0.441 0.279 -4.420; H -0.275 1.621 -3.260; H -1.691 0.574 -3.185; H 2.560 -1.174 -2.329; H 1.954 -0.704 -3.937; H 2.372 0.534 -2.725"}}, {"species": "PMe3", "name": "trimethylphosphine", "formula": "C3H9P", "smiles": "CP(C)C", "spin": "singlet"}], "run_times": ["search over shapes, conformers and spins, with the learned potential OrbMol-v2, 3 runs (13 to 40 atoms): 17 to 252 s each on 4 vCPUs (AMD EPYC).", "PBE0-D3(BJ) relaxations and vibrations, in the DFT code, 2 runs (27 to 40 atoms): 223 to 764 s each on 16 vCPUs (AMD EPYC).", "single points in four functionals, with PBE0's charges and bond orders, in the DFT code, 2 runs (27 to 40 atoms): 173 to 359 s each on 16 vCPUs (AMD EPYC).", "PBE0-D3(BJ) relaxations and vibrations, in the DFT code (13 atoms): 23 s on 4 vCPUs (AMD EPYC).", "single points in four functionals, with PBE0's charges and bond orders, in the DFT code (13 atoms): 56 s on 4 vCPUs (AMD EPYC).", "PBE0 single points without and with spin–orbit coupling, in the DFT code (40 atoms): 42 s on 16 vCPUs (AMD EPYC).", "CCSD(T) in a triple-zeta basis, and MP2 in a quadruple-zeta one, in the DFT code, 2 runs (27 to 40 atoms): 46 to 120 s each on one H200.", "PBE0 single points without and with spin–orbit coupling, in the DFT code (27 atoms): 39 s on 8 vCPUs (AMD EPYC).", "PBE0 single points without and with spin–orbit coupling, in the DFT code (13 atoms): 5 s on 4 vCPUs (AMD EPYC).", "CCSD(T) in a triple-zeta basis, and MP2 in a quadruple-zeta one, in the DFT code (13 atoms): 18 s on 16 vCPUs (AMD EPYC).", "PBE0-D3(BJ) single points of the two unrelaxed fragments, in the DFT code (27 atoms): 26 s on 16 vCPUs (AMD EPYC)."]}